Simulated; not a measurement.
{"formula": "Rb2Sc2Bi2S", "space_group": "I4/mmm", "property": "orbital make-up of the electronic states", "method": {"name": "r²SCAN+rVV10, with Löwdin's projections of the states", "program": "our DFT code", "known_error": "In our tests on 61 crystals, our DFT code and VASP agreed within 0.05 eV on a centre and 1 point on a share nine times in ten, but another choice of orbitals often changes a share by 10 to 60% of itself, and typically moves a centre by 0.1 eV, or by 0.3 for an early metal's d and 0.7 for a metal's p."}, "notes": ["Our DFT code projects the states on free atoms' orbitals, made orthogonal by Löwdin's method, and our own script averages over energy, so counts and shares are approximate.", "A shell's centre is the mean energy of the middle 80% of its filled states, over all its element's atoms, and its marks are the means around their 10% and 90% points. Its count includes its share of the bonds, so a formally empty shell has one too.", "Energies are from the Fermi level, and states are counted down to −17 eV. A shell may have gaps between its marks, so its centre is a mean and needn't be a level. Weight in a distant band can pull a mark far out, and the centre too.", "Densities of states are of both spins, and are converged to about 5%, except beside narrow peaks and in dips. Those at the Fermi level are averaged over about 0.1 eV, so beside a steep edge they take in its tail.", "The empty d shell of Rb isn't projected on, though those of Ca, Sr and Ba are. So the other atoms' figures take in part of that weight, and can read up to about a fifth higher than they would beside one of those three.", "The rest of the states lies in shells that aren't named, such as most elements' outer s, or in no orbital, as between the atoms. Most metals' empty p shells aren't projected on, so their neighbours' counts and shares take in part of that weight.", "The d shell of Sc is wide enough to take in part of the neighbours' states, so its weight in the filled states and at the Fermi level can be too high.", "These states are calculated without spin–orbit coupling, which would split Bi 6p and Rb 4p."], "values": {"filled_shells": {"Rb 4p": {"electrons_per_atom": 6.0, "centre_eV": -12.21, "lower_mark_eV": -12.3, "upper_mark_eV": -12.1}, "Sc 3d": {"electrons_per_atom": 1.7, "centre_eV": -2.53, "lower_mark_eV": null, "upper_mark_eV": -0.9}, "Bi 6s": {"electrons_per_atom": 1.8, "centre_eV": -10.2, "lower_mark_eV": -10.6, "upper_mark_eV": -9.3}, "Bi 6p": {"electrons_per_atom": 4.2, "centre_eV": -1.61, "lower_mark_eV": -2.9, "upper_mark_eV": -0.5}, "S 3p": {"electrons_per_atom": 4.8, "centre_eV": -4.68, "lower_mark_eV": -5.6, "upper_mark_eV": -3.4}}, "states_at_the_fermi_level_per_eV_per_atom": 0.19, "mean_states_per_eV_per_atom_in_ranges_from_the_fermi_level": {"−1.5 to 0 eV": 0.57, "−0.3 to 0 eV": 0.3, "0 to 0.3 eV": 0.13, "0 to 1.5 eV": 0.53}, "shares_at_the_fermi_level_percent": {"Bi 6p": 69, "Sc 3d": 19, "S 3p": 5, "Bi 6s": 1, "the rest": 7}, "states_at_the_fermi_level_per_eV_per_atom_of_its_element": {"Sc 3d": 0.13, "Bi 6s": 0.005, "Bi 6p": 0.47, "S 3p": 0.066}}, "structure": {"cell": {"a": 4.96, "c": 18.55}, "sites": [["Rb", "4e", 0, 0, 0.1802], ["Sc", "4c", 0, 0.5, 0], ["Bi", "4e", 0, 0, 0.3935], ["S", "2a", 0, 0, 0]], "relaxed_in": "r²SCAN+rVV10", "starting_structure": "a calculated one from the Alexandria database"}, "ground_state": {"method": "r²SCAN+rVV10", "program": "our DFT code", "energy_above_hull_meV_per_atom": 0, "magnetic_order": "none"}, "notes_on_the_results": {"notes": ["Part of Sc 3d lies far down, among the s bands, which pull its lower mark down to −8.0 eV, so that isn't given as a value.", "Within 1.5 eV of the Fermi level the density of states, per eV and atom and averaged over about 0.1 eV, is highest (2.05) at −1.45 eV. It stays above half of that from −1.63 to −1.27 eV, which reaches beyond those 1.5 eV. Within 1.5 eV of the Fermi level it is lowest (0.12) at +0.20 eV.", "The remaining notes are on the crystal's structure and ground state.", "Spin–orbit coupling takes the ground state's density of states at the Fermi level from 0.19 to 0.06 per eV per atom."]}, "run_times": {"this_property": ["Our DFT code, r²SCAN+rVV10 single point with density of states (7 atoms, 8×8×8 k-mesh, 14×14×14 k-mesh for the density of states): 14 s on 16 vCPUs (AMD EPYC)."]}}